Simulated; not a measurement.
{"formula": "Ba3Al", "space_group": "Pnma", "property": "magnetic ground state among collinear orders", "method": {"name": "r²SCAN", "program": "dft", "known_error": "On metals with no moment on V to Ni or in an f shell in our tests, it told rightly whether a magnet has a net moment or is an antiferromagnet in 4 of 7, gave moments to 7 of 18 that have no magnetic order, and made weak magnets' moments several times too large. Its competing phases and elements may have used any of our builds. Put on one zero, their energies agreed within 0.13 meV per atom in nine of ten, but about one magnetic run in fifty ended in another state."}, "notes": ["The moments are spins alone, and a site's is that within a sphere whose radius is about 0.4 of its atom's shortest bond.", "A label such as Ba1 counts that element's sites, in the structure's order."], "caution": "Some of these results are doubtful; see the notes after them.", "structure": {"cell": {"a": 8.956, "b": 11.66, "c": 7.856}, "sites": [["Ba", "4c", 0.0316, 0.25, 0.1252], ["Ba", "8d", 0.1718, 0.0645, 0.6778], ["Al", "4c", 0.3914, 0.25, 0.9531]], "relaxed_in": "r²SCAN", "starting_structure": "a calculated one from the Alexandria database"}, "values": {"magnetic_order": "ferromagnetic", "kind_of_order_is_decided_in_this_method": true, "net_moment_μB_per_formula_unit": 0.99, "magnetisation_T": 0.056, "site_moments_μB": {"Ba1": 0.06, "Ba2": 0.06, "Al": 0.3}, "spin_polarisation_at_fermi_level_percent": -89, "list_of_orders": [{"order": "parallel spins", "energy_meV_per_magnetic_atom": 0}, {"order": "spins opposed in all of the Al–Al pairs at 5.50 Å and none at 6.19 Å (0.2 μB on Al)", "energy_meV_per_magnetic_atom": 17.0}, {"order": "spins opposed in half of the Al–Al pairs at 5.50 Å and all at 6.19 Å (0.2 μB on only half of the Al)", "energy_meV_per_magnetic_atom": 26}, {"order": "spins opposed in half of the Al–Al pairs at 5.50 Å and 1/4 at 6.19 Å", "energy_meV_per_magnetic_atom": 44}]}, "ground_state": {"method": "r²SCAN", "program": "dft", "energy_above_hull_meV_per_atom": 50}, "notes_on_the_results": {"notes": ["By their coarse meshes of k-points, the list's energies can be several meV off.", "The polarisation is averaged over about 0.1 eV, and is negative since it favours the minority spin.", "DFT often gives a metal weak moments that the real one lacks, so this one's may not be real.", "This is the lowest state found from 13 collinear starts. The list's distances and energies, per Al, are from rougher runs with fewer k-points, on the structure relaxed from parallel spins. With the two compared states relaxed and with the full k-points, the best other state lies 10.3 meV per Al higher. The list leaves out further states, from +63 up.", "The best other state, which lay at +17.0 meV per Al in the rougher runs, has relaxed into a structure that differs from the ground state's by a strain of up to 1.8% and shifts of up to 0.05 Å. A start with parallel spins that is relaxed from there reaches no clearly lower form.", "The majority spin has a gap of 0.12 eV, with the Fermi level within 0.05 eV of its lower edge."]}}